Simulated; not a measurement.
{"formula": "MnSb2F12", "space_group": "P-1", "property": "electric field gradients and quadrupole couplings", "method": {"name": "r²SCAN+U+rVV10 (U = 1.7 eV on Mn)", "program": "dft", "known_error": "In our tests on 74 crystals, none a known magnet or with a U, 83 quadrupole couplings lay typically 10% from the measured ones, but small ones can be far off, and in four salts with nearly degenerate d orbitals Fe's Mössbauer splittings were mostly 1.6 to 3 times too large."}, "notes": ["The gradients are for atoms at rest. Vzz is the tensor's principal value of largest size. A coupling is the size of eQVzz/h, for the isotope's tabulated quadrupole moment Q (Stone, IAEA, INDC(NDS)-0833, 2021). A site's number counts its element's sites in the structure's order.", "Spin–orbit coupling is left out, which can move the gradients at and beside Sb. In our tests it moved some heavy elements' by next to nothing, and Bi's in Bi₂Se₃ by over half.", "The gradients are those of the magnetic state, whose order, uneven filling of the orbitals or slight distortion can give a site a gradient or an asymmetry that the structure's symmetry forbids. Where it makes a site's atoms differ, the largest is given. An NQR line leaves out the hyperfine field of that order, which would split it.", "The remaining notes are on the crystal's structure and ground state.", "A crystal with this formula and space group has been made, but this one began from another, predicted structure, and needn't have the same arrangement of atoms.", "In our tests on five chlorides and bromides, the gap in r²SCAN with a U was up to 1.5 eV too narrow. We have tested no fluoride, whose gap may be several eV too narrow.", "r²SCAN+U+rVV10 can choose the wrong magnetic order, or give one to a crystal that really has none."], "structure": {"cell": {"a": 5.007, "b": 5.01, "c": 9.334, "alpha": 79.96, "beta": 84.71, "gamma": 60.21}, "sites": [["Mn", "1a", 0, 0, 0], ["Sb", "2i", 0.3294, 0.2485, 0.2698], ["F", "2i", -0.0053, 0.7796, 0.6302], ["F", "2i", 0.0395, 0.5945, 0.1323], ["F", "2i", 0.3205, -0.0011, 0.1328], ["F", "2i", 0.3348, 0.535, 0.369], ["F", "2i", 0.3643, 0.7205, 0.8674], ["F", "2i", 0.3528, 0.1071, 0.6304]], "relaxed_in": "r²SCAN+U+rVV10 (U = 1.7 eV on Mn)", "starting_structure": "a calculated one from the Alexandria database"}, "values": {"sites": {"Mn": {"Vzz_1e21_V_per_m2": -0.47, "asymmetry": 0.17, "isotope": "55Mn", "quadrupole_coupling_size_MHz": 3.77, "highest_NQR_line_MHz": 1.13}, "Sb": {"Vzz_1e21_V_per_m2": 5.67, "asymmetry": 0.24, "Vzz_axis": "at 62° to its shortest bond (to F)", "isotope": "121Sb", "quadrupole_coupling_size_MHz": 74.5, "highest_NQR_line_MHz": 22.1}, "F1": {"Vzz_1e21_V_per_m2": 18.0, "asymmetry": 0.03}, "F2": {"Vzz_1e21_V_per_m2": 14.8, "asymmetry": 0.2}, "F3": {"Vzz_1e21_V_per_m2": 14.8, "asymmetry": 0.2}, "F4": {"Vzz_1e21_V_per_m2": 18.0, "asymmetry": 0.03}, "F5": {"Vzz_1e21_V_per_m2": 14.8, "asymmetry": 0.19}, "F6": {"Vzz_1e21_V_per_m2": 17.6, "asymmetry": 0.07}}}, "ground_state": {"method": "r²SCAN+U+rVV10", "program": "dft", "energy_above_hull_meV_per_atom": 0, "magnetic_order": "antiferromagnetic"}, "notes_on_the_results": {"notes": ["By Löwdin's projections, Sb's p orbital along the axis of Vzz holds 0.48 electrons, and the two across it 0.48 each on average. These counts move charge from anions to cations, so they compare only between sites with like neighbours, and to about 0.03 electron. In our tests an imbalance of under 0.2 electron followed the gradient poorly."]}, "run_times": {"this_property": ["r²SCAN+U+rVV10 single point with electric field gradients (30 atoms, 112 k-points, spin-polarised): 73 s on 16 vCPUs (AMD EPYC).", "r²SCAN+U+rVV10 single point (30 atoms, 112 k-points, spin-polarised): 86 s on 16 vCPUs (AMD EPYC).", "Together these used 42 vCPU-minutes."]}}